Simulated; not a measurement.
{"formula": "MgZn2O3", "space_group": "P-3m1", "property": "Seebeck coefficient against doping and temperature", "of": {"carriers": "holes"}, "method": {"name": "Boltzmann equation at a constant relaxation time, on HSE06's bands with spin–orbit coupling, as our own script fitted them to its levels and r²SCAN's", "program": "The DFT code and BoltzTraP2 26.3.1", "known_error": "In our only tests with gaps over 1 eV in r²SCAN, on three oxides and TiCoSb, whose gaps reach 2.2 eV, it fell short of all 14 measured coefficients, typically by a third."}, "notes": ["BoltzTraP2 interpolated the bands from 377 k-points that symmetry leaves distinct, and misses further points near the edges by about 1 meV.", "Each mass is that of one parabolic band with as many holes and the same conductivity or Seebeck coefficient.", "The values without an axis are for grains of all orientations side by side.", "While one sign of carrier conducts, the coefficient depends on how the relaxation time changes with energy, and not on its length. The second set of values has scattering in proportion to the density of states, which in doped crystals missed measurements by more, nearly always falling short, and sometimes had the wrong sign.", "Doping only moves the Fermi level in the static crystal's bands, which is crude at 10²¹ per cm³. Phonon drag and polarons are left out, and whether the crystal can be so doped or so heated isn't calculated.", "The remaining notes are on the crystal's structure and ground state.", "The gap in r²SCAN is typically 20 to 30% too narrow, by our tests."], "caution": "Some of these results are doubtful; see the notes after them.", "values": {"net_doping_per_cm3": [1e+18, 1e+19, 1e+20, 1e+21], "seebeck_coefficient_microvolt_per_K": {"300 K": [702, 504, 311, 161], "600 K": [847, 649, 452, 267], "900 K": [901, 703, 505, 309]}, "seebeck_coefficient_with_scattering_by_density_of_states_microvolt_per_K": {"300 K": [620, 422, 230, 68], "600 K": [738, 540, 344, 167], "900 K": [824, 626, 429, 243]}, "seebeck_coefficient_by_axis_microvolt_per_K": {"a": {"300 K": [698, 500, 306, 151], "600 K": [834, 636, 439, 254], "900 K": [891, 693, 495, 300]}, "c": {"300 K": [721, 524, 333, 210], "600 K": [893, 695, 498, 307], "900 K": [928, 730, 532, 333]}}, "conductivity_over_relaxation_time_1e18_per_ohm_m_s": {"300 K": [0.015, 0.15, 1.5, 15], "600 K": [0.015, 0.15, 1.5, 15], "900 K": [0.014, 0.14, 1.4, 14]}, "conductivity_over_relaxation_time_by_axis_1e18_per_ohm_m_s": {"a": {"300 K": [0.019, 0.19, 1.9, 19], "600 K": [0.017, 0.17, 1.7, 17], "900 K": [0.016, 0.16, 1.6, 15]}, "c": {"300 K": [0.0075, 0.075, 0.75, 8.0], "600 K": [0.01, 0.1, 1.0, 11], "900 K": [0.012, 0.12, 1.2, 12]}}, "fermi_level_below_the_valence_band_top_eV": {"300 K": [-0.14, -0.08, -0.01, 0.07], "600 K": [-0.35, -0.23, -0.11, 0.02], "900 K": [-0.59, -0.41, -0.23, -0.04]}, "conductivity_mass_in_electron_masses": {"300 K": [1.8, 1.8, 1.8, 1.9], "600 K": [1.9, 1.9, 1.9, 1.9], "900 K": [2.0, 2.0, 2.0, 2.0]}, "seebeck_mass_in_electron_masses": {"300 K": [5.0, 5.0, 5.1, 6.8], "600 K": [7.7, 7.8, 7.8, 8.4], "900 K": [7.8, 7.8, 7.8, 7.9]}, "highest_power_factor_over_relaxation_time_1e10_W_per_m_K2_s": {"300 K": 39, "600 K": 110, "900 K": 140}, "doping_at_that_power_factor_per_cm3": {"300 K": 1e+21, "600 K": 1e+21, "900 K": 1e+21}, "seebeck_coefficient_at_that_power_factor_microvolt_per_K": {"300 K": 161, "600 K": 267, "900 K": 309}, "gap_of_these_bands_eV": 3.75}, "structure": {"cell": {"a": 3.006, "c": 7.342}, "sites": [["Mg", "1a", 0, 0, 0], ["Zn", "2d", "1/3", "2/3", 0.3317], ["O", "1b", 0, 0, 0.5], ["O", "2d", "1/3", "2/3", 0.8386]], "relaxed_in": "r²SCAN", "starting_structure": "a calculated one from the Alexandria database"}, "ground_state": {"method": "r²SCAN", "program": "dft", "energy_above_hull_meV_per_atom": 68, "magnetic_order": "none"}, "notes_on_the_results": {"notes": ["The bands are r²SCAN's, corrected by a fit to HSE06's own levels at 62 k-points. Near the edges the fit misses a point that is left out of it by about 1 meV, on average.", "The bands have a gap of 3.75 eV, against a gap of 2.61 eV in r²SCAN with spin–orbit coupling.", "Within 0.3 eV of their top, the valence bands have maxima at Γ (one valley, shared by 2 bands), at a point near k = (0.19, 0.19, 0) (6 valleys, 0.14 eV lower) and at L (3 valleys, 0.18 eV lower). Here k is in the reciprocal axes of the conventional cell. Valleys with a barrier of under 15 meV between them count as one.", "The highest power factor is sought among the dopings of 10¹⁷ to 10²¹ per cm³ that give the coefficient the carriers' own sign, and leave the Fermi level within 0.5 eV of the gap. At 300, 600 and 900 K it is still rising at one of those limits.", "The remaining notes are on the crystal's structure and ground state.", "Another structure of this formula, one from Alexandria in space group Cc, lies 21 meV per atom below the crystal."]}, "run_times": {"this_property": ["r²SCAN+SOC single point with band energies, 4 runs (6 atoms, 144 k-points): from 8 s (bands at 12 k-points) to 19 s (bands at 79 k-points) on 4 vCPUs (Intel Xeon), summing to 56 s.", "r²SCAN+SOC single point with band energies (6 atoms, 144 k-points, bands at 237 k-points): 10 s on 16 vCPUs (Intel Xeon).", "Gaussian-process model of a hybrid's correction to the bands, 3 runs: 1 s each on 4 vCPUs, summing to 3 s.", "HSE06+SOC single point with band energies, 2 runs (6 atoms, 72 k-points, light settings): 39 s (bands at 20 k-points) and 52 s (bands at 28 k-points) on 16 vCPUs (Intel Xeon).", "BoltzTraP2, band interpolation and Boltzmann transport (6 atoms, 8 bands, 377 irreducible k-points): 8 s on 4 vCPUs (AMD EPYC).", "BoltzTraP2, band interpolation and search for valleys (6 atoms, 8 bands, 377 irreducible k-points): 4 s on 4 vCPUs (AMD EPYC).", "Together these used 32 vCPU-minutes."]}}